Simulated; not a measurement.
{"formula": "RbLi(NH2)2", "space_group": "Pnma", "property": "Seebeck coefficient against doping and temperature", "of": {"carriers": "holes"}, "method": {"name": "Boltzmann equation at a constant relaxation time, on r²SCAN's bands with spin–orbit coupling and without rVV10", "program": "The DFT code and BoltzTraP2 26.3.1", "known_error": "In our only tests with gaps over 1 eV in r²SCAN, on three oxides and TiCoSb, whose gaps reach 2.2 eV, it fell short of all 14 measured coefficients, typically by a third. Our checks add no k-points between the lines that a note describes, so a value can occasionally be off by several times what they show, above all where many bands cross near an edge, as in a supercell."}, "notes": ["Each mass is that of one parabolic band with as many holes and the same conductivity or Seebeck coefficient.", "While one sign of carrier conducts, the coefficient depends on how the relaxation time changes with energy, and not on its length. The second set of values has scattering in proportion to the density of states, which in doped crystals missed measurements by more, nearly always falling short, and sometimes had the wrong sign.", "Doping only moves the Fermi level in the static crystal's bands, which is crude at 10²¹ per cm³. Phonon drag and polarons are left out, and whether the crystal can be so doped or so heated isn't calculated.", "The remaining notes are on the crystal's structure and ground state.", "The gap in r²SCAN+rVV10 is typically 20 to 30% too narrow, by our tests."], "caution": "Some of these results are doubtful; see the notes after them.", "structure": {"cell": {"a": 7.62, "b": 3.788, "c": 11.358}, "sites": [["Rb", "4c", 0.1282, 0.25, 0.2412], ["Li", "4c", 0.3837, 0.25, 0.5004], ["N", "4c", 0.1158, 0.25, 0.9092], ["N", "4c", 0.1564, 0.25, 0.6087], ["H", "4c", 0.1247, 0.25, 0.8193], ["H", "4c", 0.2442, 0.25, 0.9354], ["H", "8d", 0.092, 0.0418, 0.5707]], "relaxed_in": "r²SCAN+rVV10", "starting_structure": "a calculated one from the Materials Project"}, "values": {"net_doping_per_cm3": [1e+18, 1e+19, 1e+20, 1e+21], "seebeck_coefficient_microvolt_per_K": {"300 K": [673, 475, 279, 96], "600 K": [750, 551, 353, 160], "900 K": [797, 599, 400, 205]}, "seebeck_coefficient_with_scattering_by_density_of_states_microvolt_per_K": {"300 K": [619, 421, 228, 66], "600 K": [710, 512, 314, 122], "900 K": [764, 566, 368, 172]}, "seebeck_coefficient_by_axis_microvolt_per_K": {"a": {"300 K": [646, 448, 252, 78], "600 K": [783, 585, 390, 218], "900 K": [864, 666, 469, 280]}, "b": {"300 K": [677, 479, 284, 98], "600 K": [746, 548, 349, 152], "900 K": [788, 589, 391, 193]}, "c": {"300 K": [647, 449, 253, 77], "600 K": [769, 571, 375, 198], "900 K": [null, null, null, null]}}, "conductivity_over_relaxation_time_1e18_per_ohm_m_s": {"300 K": [0.0086, 0.086, 0.83, 6.4], "600 K": [0.0046, 0.046, 0.45, 3.7], "900 K": [0.0027, 0.027, 0.27, 2.3]}, "conductivity_over_relaxation_time_by_axis_1e18_per_ohm_m_s": {"a": {"300 K": [0.0011, 0.011, 0.11, 0.63], "600 K": [0.0006, 0.006, 0.058, 0.49], "900 K": [0.00045, 0.0045, 0.045, 0.42]}, "b": {"300 K": [0.022, 0.22, 2.2, 17], "600 K": [0.012, 0.12, 1.2, 9.6], "900 K": [0.0068, 0.068, 0.67, 5.8]}, "c": {"300 K": [0.0025, 0.024, 0.23, 1.4], "600 K": [0.0012, 0.012, 0.12, 0.99], "900 K": [null, null, null, null]}}, "fermi_level_below_the_valence_band_top_eV": {"300 K": [-0.14, -0.08, -0.02, 0.06], "600 K": [-0.36, -0.24, -0.12, 0.01], "900 K": [-0.6, -0.42, -0.24, -0.05]}, "conductivity_mass_in_electron_masses": {"300 K": [3.3, 3.3, 3.4, 4.4], "600 K": [6.1, 6.2, 6.3, 7.6], "900 K": [10, 10, 11, 12]}, "seebeck_mass_in_electron_masses": {"300 K": [4.0, 4.0, 4.0, 3.4], "600 K": [3.6, 3.6, 3.6, 3.3], "900 K": [3.5, 3.5, 3.5, 3.3]}, "highest_power_factor_over_relaxation_time_1e10_W_per_m_K2_s": {"300 K": 8.4, "600 K": 9.8, "900 K": 9.7}, "doping_at_that_power_factor_per_cm3": {"300 K": 4e+20, "600 K": 7e+20, "900 K": 1e+21}, "seebeck_coefficient_at_that_power_factor_microvolt_per_K": {"300 K": 176, "600 K": 191, "900 K": 205}, "gap_of_these_bands_eV": 3.24}, "ground_state": {"method": "r²SCAN+rVV10", "program": "dft", "energy_above_hull_meV_per_atom": 0, "magnetic_order": "none"}, "notes_on_the_results": {"notes": ["The bands have a gap of 3.24 eV, against a gap of 3.24 eV without spin–orbit coupling.", "Within 0.3 eV of their top, the valence bands have maxima at Γ (one valley), at the zone-boundary point k = (0, 0, 0.5) (one valley, 0.05 eV lower), at the zone-boundary point k = (0, 0.5, 0) (one valley, shared by 2 bands, 0.15 eV lower) and at the zone-boundary point k = (0.5, 0.5, 0.5) (one valley, shared by 2 bands, 0.21 eV lower). Here k is in the reciprocal axes of the conventional cell. Valleys with a barrier of under 15 meV between them count as one. Where two bands cross, the interpolation can make the crossing look like a valley.", "The sums count the calculated bands' states within 1.2 eV of the band edges, with BoltzTraP2's limit on the Fermi function's argument (fd._FD_XMAX) set to 60. For the second set, our script finds the mean squared velocity at each energy in bins of 0.005 meV, on up to eight randomly shifted k-meshes.", "BoltzTraP2 interpolated the bands from 468 k-points that symmetry leaves distinct, and misses further points near the edges by about 1 meV. The crystal's lattice planes lie up to 11.4 Å apart, so each k-point near a band edge was put on a line of 16 across the zone, at right angles to those planes. As a check, the sums were repeated with lines of half as many, and with a Fourier series that is smoother from one line to the next, each time with other random shifts. That changes the given tables of Seebeck coefficients and conductivities by 5% or less, with a coefficient's size taken as at least 86 μV/K and at most 500. Any that it changes by over 5%, or doesn't give, is null, as is an axis's coefficient wherever its conductivity is. So is any mass or power factor that rests on one, or itself changes by over 10%, or whose best doping isn't settled.", "The values without an axis are for grains of all orientations side by side. It can conduct under 5% as well along a as it does at best, so the coefficient there is of little use.", "The highest power factor is sought among the dopings of 10¹⁷ to 10²¹ per cm³ that give the coefficient the carriers' own sign, and leave the Fermi level within 0.5 eV of the gap. At 900 K it is still rising at one of those limits."]}, "run_times": {"this_property": ["r²SCAN single point (32 atoms, 24 k-points): 9 s on 4 vCPUs (AMD EPYC).", "r²SCAN single point (32 atoms, 120 k-points): 9 s on 16 vCPUs (AMD EPYC).", "r²SCAN single point with band energies (32 atoms, 24 k-points, bands at 70 k-points): 9 s on 16 vCPUs (AMD EPYC).", "r²SCAN single point with band energies, 2 runs (32 atoms, 24 k-points): 11 s (bands at 6 k-points) and 13 s (bands at 9 k-points) on 4 vCPUs (AMD EPYC).", "r²SCAN+SOC single point with band energies, 3 runs (32 atoms, 24 k-points): from 17 s (bands at 27 k-points) to 28 s (bands at 69 k-points) on 16 vCPUs (AMD EPYC), summing to 68 s.", "r²SCAN+SOC single point with band energies, 2 runs (32 atoms, 24 k-points, bands at 185 k-points): 66 to 90 s each on 16 vCPUs (Intel Xeon).", "BoltzTraP2, band interpolation and Boltzmann transport, 3 runs (32 atoms, 10 bands): from 16 s (252 irreducible k-points) to 20 s (468 irreducible k-points) on 4 vCPUs (AMD EPYC), summing to 54 s.", "BoltzTraP2, band interpolation and search for valleys (32 atoms, 10 bands, 104 irreducible k-points): 2 s on 4 vCPUs (AMD EPYC).", "Together these used 70 vCPU-minutes."]}}